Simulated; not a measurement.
{"formula": "GaAs", "crystal": "GaAs", "space_group": "F-43m", "property": "how much a point defect lowers the lattice thermal conductivity", "of": {"defect": "Sn on As's site", "site": "4c (0.25, 0.25, 0.25)", "charge": 0, "unpaired_electrons": 1, "masses_amu": {"Sn": 118.7, "As": 74.9}, "1e20_per_cm3_as_percent_of_the_atoms": 0.23}, "method": {"programs": "VASP 6.6.1, with our own scripts for the relaxations and force constants", "steps": ["The defect's spin and starting structure were taken from a separate search of ours in VASP, among several structures.", "The aim was to relax it in r²SCAN in supercells of 64 and 216 sites, and in HSE06 and PBEsol in 64, and to take its force constants from moving the nearby atoms by ±0.02 Å, for its scattering of phonons. The runs have a cutoff of 420 eV and one k-point, away from Γ, but for r²SCAN's relaxation in the small supercell, which has 4 symmetric ones."], "sites_in_the_supercells": {"small": 64, "large": 216}}, "no_result": "Relaxed in r²SCAN, in the small supercell with 4 symmetric k-points, its highest filled level lies only 0.05 eV below the lowest empty one of that spin. Its vibrations would then mix those levels, which force constants don't describe.", "structure": {"host": {"cell_in_Å": {"r²SCAN": {"a": 5.672}, "HSE06": {"a": 5.667}, "PBEsol": {"a": 5.683}}, "sites_in_r²SCAN": [["Ga", "4a", 0.0, 0.0, 0.0], ["As", "4c", 0.25, 0.25, 0.25]], "starting_structure": "a measured one from the Crystallography Open Database"}}, "run_times": ["r²SCAN relaxation in VASP (64 atoms): 655 s on 32 vCPUs (AMD EPYC)."]}